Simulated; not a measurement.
{"material": "amorphous Si₅₇Mg₄₃ oxynitride with 56% N", "family": "silicate glasses and oxynitrides", "design": {"base": "Si", "second": "Mg", "second_percent": 43, "third": null, "third_percent": 0, "fourth": null, "fourth_percent": 0, "nitrogen": 56}, "nominal_atomic_percent": {"Mg": 19.31, "N": 30.85, "O": 24.24, "Si": 25.6}, "method": "One cell of this glass, which learned potentials quenched from the melt and DFT then relaxed. One cell's values scatter about the glass's. Springs kept the hot anions from pairing. So fast a quench leaves more disorder than a real glass has, and the composition may really crystallise or unmix. VASP then calculated the cells in r²SCAN+rVV10 at one k-point, without spin. A cell counts as relaxed if no force is over 0.15 eV/Å. A learned potential proposes how the ions follow a strain or a field, and directions in which it slides are pinned. That can leave one cell's modulus a fifth too high. The moduli are Voigt's averages, an upper bound. Neighbours are counted within 1.32 times the cation's usual distance to its three nearest anions, and their means are over the cations. The mean bond length averages each kind of bond's median. The formation energy is from the elements' crystals and molecules, whose runs had their own cutoff and k-meshes, with no correction. The electrons' responses are plain r²SCAN's. The spectrum is of independent electrons on a finer mesh, with the empty bands raised by HSE06's shift. Tauc's line is fitted where α is 30,000 to 200,000 per cm, and no gap is given where it ends well below the cells' lowest transitions. The index is at 633 nm, from ε∞ in a finite field, with that spectrum's dispersion.", "check_against_measurements": {"summary": "Against measurements on dense films and bulk glasses of oxides and oxynitrides, this method's mean error, and its root-mean-square error in a change, were: density 1% low and 5% (45 cases); Young's modulus 18% low and 21% (29 cases); index 1% high and 3% (34 cases); dielectric constant κ 3% low and 37% (76 cases); Tauc gap 13% low and 23% (31 cases, and 1 with no value). Over amorphous materials of all sorts, they were 1% high and 2% for 50 bond lengths, and 1% high and 13% for 53 coordination numbers. No formation energy or thermal conductivity was compared.", "properties": {"density": {"bar": "met", "least_change_taken_as_resolved": "12%"}, "Young's modulus": {"bar": "missed, with an error in a change of 21% (23% among films), against a bar of 11% and 64% for predicting no change", "least_change_taken_as_resolved": "26%"}, "refractive index": {"bar": "missed, with an error in a change of 4.1% among films, against a bar of 3.5% and 19% for predicting no change", "least_change_taken_as_resolved": "7%"}, "dielectric constant κ": {"bar": "missed, with an error in a change of 37% (45% among films), against a bar of 15% and 90% for predicting no change", "least_change_taken_as_resolved": "45%"}, "Tauc gap": {"bar": "missed, with an error in a change of 23%, against a bar of 9% and 39% for predicting no change", "least_change_taken_as_resolved": "26%"}, "mean bond length": {"bar": "missed, with an error in a change of 2.7% among films, against a bar of 2% and 22% for predicting no change", "least_change_taken_as_resolved": "4%"}, "mean coordination number": {"bar": "missed, with an error in a change of 13% (15% among films), against a bar of 10% and 69% for predicting no change", "least_change_taken_as_resolved": "17%"}}}, "atoms_in_the_cell": {"Mg": 20, "N": 32, "O": 24, "Si": 26}, "density_g_per_cm3": 2.903, "youngs_modulus_gpa": 158.815, "mean_coordination": 4.326, "mean_bond_length_angstrom": 1.903, "formation_energy_ev_per_atom": -1.899, "static_dielectric_constant": 9.348, "refractive_index": 1.855, "tauc_gap_ev": 4.754, "bulk_modulus_gpa": 115.939, "shear_modulus_gpa": 62.442, "electronic_dielectric_constant": 3.352, "hse06_gap_between_levels_at_gamma_ev": 4.036, "failures": [], "structure_from_the_learned_potential": {"cubic_cell_side_angstrom": 10.555, "positions_angstrom": {"Mg": [[10.2, 7.455, 9.009], [6.314, 10.204, 5.306], [5.863, 1.875, 0.049], [6.783, 7.244, 9.163], [3.831, 3.964, 1.361], [4.221, 9.659, 7.52], [7.425, 4.817, 6.781], [8.847, 2.06, 8.548], [6.495, 4.235, 9.379], [2.674, 2.104, 3.693], [1.826, 6.409, 7.004], [8.443, 9.852, 8.843], [7.448, 6.37, 3.761], [8.477, 7.857, 6.294], [0.212, 9.9, 0.492], [3.875, 4.949, 4.582], [8.746, 3.367, 4.014], [3.351, 9.325, 2.275], [9.124, 4.967, 0.657], [1.462, 10.371, 4.866]], "N": [[1.445, 6.707, 2.753], [9.161, 10.326, 2.305], [2.73, 8.565, 4.381], [2.598, 9.361, 0.219], [8.242, 7.805, 2.638], [4.418, 3.043, 4.999], [3.735, 6.516, 6.214], [4.448, 7.888, 1.301], [5.217, 0.899, 6.767], [9.334, 1.48, 4.666], [8.563, 0.924, 10.462], [0.483, 2.518, 8.215], [8.286, 9.441, 5.005], [2.402, 1.38, 5.745], [1.206, 1.112, 0.112], [8.566, 5.968, 5.46], [5.093, 6.771, 3.906], [10.285, 7.757, 0.602], [2.321, 6.601, 0.046], [2.555, 4.097, 3.035], [6.037, 5.714, 8.023], [5.502, 5.236, 1.635], [8.061, 0.616, 7.208], [6.293, 0.296, 1.43], [0.088, 10.27, 6.443], [2.228, 3.648, 10.152], [4.434, 7.881, 8.866], [7.033, 2.951, 6.032], [3.212, 2.682, 7.702], [0.491, 5.458, 8.822], [2.195, 0.073, 8.211], [7.429, 3.418, 0.623]], "O": [[8.347, 7.986, 8.185], [7.899, 9.002, 0.213], [6.726, 2.316, 8.708], [10.461, 4.659, 3.87], [0.309, 4.562, 6.361], [4.793, 3.611, 10.003], [3.165, 5.48, 8.39], [6.153, 1.176, 4.002], [3.839, 1.295, 9.946], [9.411, 2.399, 2.244], [9.945, 3.201, 10.448], [7.999, 6.467, 0.059], [8.187, 5.058, 2.45], [3.862, 0.474, 2.988], [0.438, 5.137, 1.292], [6.752, 3.594, 3.538], [0.1, 8.818, 3.836], [1.144, 8.045, 7.753], [8.81, 4.05, 8.058], [5.046, 8.855, 5.838], [5.002, 2.491, 1.878], [1.021, 0.893, 3.191], [0.738, 6.75, 5.287], [10.341, 9.638, 9.117]], "Si": [[10.155, 5.533, 5.242], [4.156, 7.73, 5.064], [2.021, 5.293, 9.544], [9.971, 1.096, 3.162], [10.421, 4.182, 7.894], [1.186, 4.969, 2.815], [8.755, 2.367, 0.724], [1.82, 1.628, 7.348], [5.013, 6.69, 2.232], [3.945, 2.006, 6.273], [3.528, 7.937, 10.39], [1.307, 7.733, 4.056], [2.494, 0.271, 9.971], [4.488, 6.394, 7.827], [9.13, 0.264, 5.852], [6.687, 1.71, 7.177], [5.31, 1.048, 2.545], [0.866, 2.563, 9.985], [8.603, 7.676, 0.997], [6.813, 4.264, 1.99], [0.784, 9.626, 7.822], [7.85, 10.441, 1.093], [6.036, 2.704, 4.719], [0.977, 6.766, 1.112], [3.572, 2.852, 9.321], [8.999, 9.039, 3.484]]}}, "structure_relaxed_by_dft": {"cubic_cell_side_angstrom": 10.543, "positions_angstrom": {"Mg": [[10.174, 7.452, 9.001], [6.305, 10.202, 5.296], [5.852, 1.884, 0.045], [6.764, 7.24, 9.146], [3.837, 3.97, 1.359], [4.209, 9.651, 7.509], [7.419, 4.799, 6.769], [8.831, 2.053, 8.555], [6.501, 4.233, 9.355], [2.664, 2.095, 3.691], [1.823, 6.393, 7.004], [8.428, 9.838, 8.845], [7.435, 6.343, 3.75], [8.407, 7.826, 6.289], [0.219, 9.88, 0.501], [3.869, 4.953, 4.572], [8.741, 3.354, 4.008], [3.343, 9.325, 2.259], [9.122, 4.966, 0.64], [1.464, 10.353, 4.855]], "N": [[1.441, 6.693, 2.756], [9.151, 10.309, 2.306], [2.729, 8.56, 4.38], [2.584, 9.346, 0.225], [8.202, 7.805, 2.634], [4.422, 3.054, 5.001], [3.726, 6.513, 6.204], [4.453, 7.891, 1.291], [5.213, 0.9, 6.748], [9.327, 1.47, 4.663], [8.556, 0.921, 10.453], [0.469, 2.512, 8.206], [8.276, 9.426, 5.013], [2.407, 1.376, 5.73], [1.204, 1.112, 0.115], [8.552, 5.953, 5.446], [5.098, 6.778, 3.905], [10.267, 7.741, 0.607], [2.321, 6.602, 0.043], [2.565, 4.086, 3.027], [6.033, 5.704, 7.996], [5.501, 5.244, 1.632], [8.061, 0.612, 7.212], [6.272, 0.288, 1.415], [0.113, 10.297, 6.449], [2.225, 3.647, 10.139], [4.429, 7.876, 8.849], [7.038, 2.936, 6.025], [3.199, 2.667, 7.697], [0.499, 5.449, 8.798], [2.196, 0.064, 8.207], [7.416, 3.411, 0.62]], "O": [[8.33, 7.978, 8.173], [7.895, 8.995, 0.21], [6.709, 2.305, 8.701], [10.45, 4.645, 3.858], [0.275, 4.53, 6.347], [4.793, 3.619, 9.99], [3.171, 5.474, 8.382], [6.151, 1.182, 3.99], [3.837, 1.299, 9.943], [9.399, 2.394, 2.245], [9.933, 3.203, 10.437], [7.986, 6.46, 0.047], [8.194, 5.055, 2.431], [3.857, 0.48, 2.977], [0.448, 5.129, 1.282], [6.756, 3.608, 3.538], [0.095, 8.803, 3.84], [1.132, 8.026, 7.735], [8.782, 4.052, 8.077], [5.052, 8.841, 5.835], [5.01, 2.509, 1.886], [1.026, 0.888, 3.182], [0.749, 6.721, 5.282], [10.325, 9.617, 9.112]], "Si": [[10.141, 5.521, 5.229], [4.151, 7.724, 5.058], [2.025, 5.29, 9.535], [9.962, 1.09, 3.159], [10.396, 4.171, 7.892], [1.19, 4.955, 2.809], [8.743, 2.366, 0.727], [1.804, 1.61, 7.328], [5.013, 6.697, 2.229], [3.94, 2.013, 6.266], [3.528, 7.932, 10.376], [1.308, 7.721, 4.058], [2.492, 0.269, 9.965], [4.485, 6.388, 7.807], [9.128, 0.261, 5.855], [6.683, 1.698, 7.17], [5.305, 1.053, 2.535], [0.865, 2.56, 9.975], [8.583, 7.665, 0.998], [6.808, 4.261, 1.983], [0.788, 9.61, 7.818], [7.837, 10.429, 1.096], [6.034, 2.71, 4.712], [0.983, 6.763, 1.114], [3.571, 2.858, 9.309], [8.978, 9.021, 3.487]]}}, "run_times": ["melt and quench on the learned potential PET-MAD-S 1.6 (with VASP's single points, to correct its pressure), 6 runs (96 to 102 atoms): 2,507 to 6,013 s each on 4 vCPUs (AMD EPYC, Intel Xeon).", "r²SCAN+rVV10 relaxation in VASP, 6 runs (96 to 102 atoms): 176 to 245 s each on 16 vCPUs (AMD EPYC, Intel Xeon).", "r²SCAN response to a field in VASP, 4 runs (98 to 102 atoms): 455 to 607 s each on 16 vCPUs (AMD EPYC, Intel Xeon).", "r²SCAN+rVV10 force constants in VASP, 4 runs (98 to 102 atoms): 355 to 743 s each on 16 vCPUs (AMD EPYC, Intel Xeon).", "r²SCAN+rVV10 elastic constants in VASP, 6 runs (96 to 102 atoms): 442 to 773 s each on 16 vCPUs (AMD EPYC, Intel Xeon).", "HSE06 levels in VASP, 4 runs (98 to 102 atoms): 70 to 137 s each on 16 vCPUs (AMD EPYC, Intel Xeon).", "r²SCAN optical spectrum in VASP, 4 runs (98 to 102 atoms): 234 to 332 s each on 16 vCPUs (AMD EPYC, Intel Xeon)."]}